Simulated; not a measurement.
{"formula": "Sr3Ni2O6", "space_group": "I4/mmm", "property": "band gap", "method": {"name": "HSE06, without phonons or spin–orbit coupling", "program": "dft", "known_error": "In our tests HSE06 left no gap in two magnets that are measured to have one of about 1 eV or more."}, "notes": ["The calculation keeps the crystal's symmetry, so it could miss a gap that needs orbitals or charges to order, or atoms to pair.", "The remaining notes are on the crystal's structure and ground state.", "r²SCAN+U can choose the wrong magnetic order, or give one to a crystal that really has none."], "caution": "The crystal's structure or ground state is in some doubt; see the notes after the results.", "structure": {"cell": {"a": 3.808, "c": 20.081}, "sites": [["Sr", "2a", 0, 0, 0], ["Sr", "4e", 0, 0, 0.1808], ["Ni", "4e", 0, 0, 0.3989], ["O", "4e", 0, 0, 0.3037], ["O", "8g", 0, 0.5, 0.0853]], "relaxed_in": "r²SCAN+U (U = 2.4 eV on Ni)", "starting_structure": "a calculated one from the Alexandria database"}, "values": {"band_gap_eV": 0.0, "sizes_of_the_largest_moments_within_atomic_spheres_μB": {"Ni": 0.99, "O": 0.12}}, "ground_state": {"method": "r²SCAN+U", "program": "dft", "energy_above_hull_meV_per_atom": 55, "band_gap_eV": 0.0, "magnetic_order": "antiferromagnetic", "kind_of_order_is_decided_in_this_method": false}, "notes_on_the_results": {"notes": ["The valence and conduction bands overlap, by at least 0.13 eV.", "The remaining notes are on the crystal's structure and ground state.", "The crystal lies 55 meV per atom above another structure of this formula, one built by analogy with a form of Sr₃Co₂O₆, in space group R-3c.", "The magnetic order is undecided, since the lowest states are too close to rank with confidence.", "The Ni ions lie on a symmetry axis and, by a rough count from the net moment, may have their d level partly filled, and no run started from a Jahn–Teller distortion that alternates from ion to ion. So r²SCAN+U could have missed a gap that needs such a distortion, or an order of the orbitals or charges.", "The crystal comes out as a metal with its U, which suits insulators: a U favours moments, and an order of charges or orbitals that would open a gap can be missed."]}, "run_times": {"this_property": ["HSE06 single point with band energies, 2 runs (22 atoms, 50 k-points, bands at 9 k-points, spin-polarised): 91 s to 1.7 min each on 16 vCPUs (AMD EPYC).", "PBEsol+U single point, 2 runs (22 atoms, 16 k-points, spin-polarised): 8 to 12 s each on 4 vCPUs (AMD EPYC).", "PBEsol+U search for the lowest filling of the orbitals (22 atoms, 16 k-points, spin-polarised, light settings): 20 s on 4 vCPUs (AMD EPYC).", "Together these used 54 vCPU-minutes."]}}